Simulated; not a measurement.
{"formula": "TiVS3", "space_group": "R-3", "property": "band gap", "method": {"name": "HSE06, without phonons or spin–orbit coupling", "program": "dft", "known_error": "In our tests on 44 magnetic insulators of 3d metals, HSE06 missed the measured gap, mostly an edge of absorption, by 0.7 eV on average, and was usually too wide."}, "notes": ["Whether the gap is direct is judged in the zone of the magnetic cell, which is twice as large as the crystal's primitive cell and folds its bands.", "HSE06 can open a false gap in a magnetic chalcogenide, pnictide or intermetallic compound of V, Cr, Fe, Co or Ni that is really a metal, or make a real gap far too wide: in one of our tests three times the measured one.", "The remaining notes are on the crystal's structure and ground state.", "r²SCAN can choose the wrong magnetic order, or give one to a crystal that really has none."], "caution": "The crystal's structure or ground state is in some doubt; see the notes after the results.", "values": {"band_gap_eV": 1.02, "gap_type": "indirect", "least_direct_gap_eV": 1.15}, "structure": {"cell": {"a": 6.048, "c": 16.766}, "sites": [["Ti", "6c", 0, 0, 0.1651], ["V", "6c", 0, 0, 0.3384], ["S", "18f", 0.0039, 0.327, 0.7503]], "relaxed_in": "r²SCAN", "starting_structure": "a calculated one from the Alexandria database"}, "ground_state": {"method": "r²SCAN", "program": "dft", "energy_above_hull_meV_per_atom": 39, "band_gap_eV": 0.18, "magnetic_order": "antiferromagnetic"}, "notes_on_the_results": {"notes": ["The remaining notes are on the crystal's structure and ground state.", "The crystal's relaxation began in space group P-1 with 10 atoms in the primitive cell, and ended within 0.03 Å of the higher symmetry of space group R-3.", "Calculated moments can open a gap as narrow as this crystal's in one that is really a metal, as r²SCAN's do in TaSe₂, though a real gap may also be wider."]}, "run_times": {"this_property": ["HSE06 single point with band energies (20 atoms, 24 k-points, bands at 7 k-points, spin-polarised): 69 s on 16 vCPUs (AMD EPYC)."]}}